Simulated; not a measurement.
{"formula": "GdPtSb", "space_group": "F-43m", "property": "phonon spectrum", "method": {"name": "harmonic phonons by finite displacements in r²SCAN", "program": "The DFT code for the forces and phonopy 4.13 for the interpolation, with our own scripts for the force constants and sums", "known_error": "In our tests of r²SCAN on magnetic insulators, mostly with a U, the highest optical frequency at Γ, without any longitudinal shift, was typically 1% from the measured one and at worst 35% (17 crystals), and the entropy, which lacks the spins' part, up to 22% too low (4)."}, "notes": ["The force constants are from frozen waves at 4 distinct wavevectors, on a superlattice that is at least 9 Å across.", "Its magnetic state has less symmetry than its space group, as has any distortion that comes with it, which can split modes, and where it makes two kinds of one named point, the softer is listed.", "On a superlattice under 10 Å across the displacements may be off by 5% or more, since it has few of the long waves on which they rest.", "The sums over the modes are given whether or not the crystal survives to each temperature, and leave out anharmonicity, thermal expansion and the spins' part.", "An instability between the calculated wavevectors could be missed, as could a weak one to a uniform strain.", "The Debye temperature is that of a Debye spectrum with the same mean frequency, and can lie far from the usual one, which rests on the sound waves.", "The dispersion's lines are in the reciprocal axes of the conventional cell, and run from Γ up to the wave that doubles the primitive cell. A point with * is interpolated, which is least sure for the lowest branches, and can make a real mode imaginary. On a superlattice under 10 Å across, a low mode with * can be off by half or more, as one was in our test of HfVGe. The moments make some equivalent directions unlike. Each line is only one of those, and its indices don't say which. Without the LO–TO splitting, its longitudinal modes may be too low at ζ = 0, and any interpolated point is less sure.", "The values leave out spin–orbit coupling.", "The remaining notes are on the crystal's structure and ground state.", "The ground state's two gaps alone don't show whether spin–orbit coupling has inverted the bands.", "With spin–orbit coupling a gap in r²SCAN is usually too narrow, unless the bands are inverted, so it needn't be nearer the real one than the gap without.", "r²SCAN can choose the wrong magnetic order, or give one to a crystal that really has none."], "caution": "Some of these results are doubtful; see the notes after them.", "values": {"has_imaginary_modes": false, "highest_frequency_cm-1": 171, "optical_frequencies_at_gamma_cm-1": [116, 116, 117, 151, 151, 151], "frequencies_at_zone_boundary_cm-1": {"L": [61, 61, 91, 127, 127, 133, 137, 137, 156], "X": [69, 69, 91, 95, 104, 104, 160, 160, 171]}, "dispersion_cm-1": {"(ζ, 0, 0)": {"ζ = 0": [0, 0, 0, 116, 116, 117, 151, 151, 151], "ζ = 1/4*": [27, 27, 49, 114, 114, 121, 145, 153, 153], "ζ = 1/2*": [50, 50, 80, 110, 110, 125, 141, 157, 157], "ζ = 3/4*": [64, 64, 90, 105, 106, 106, 160, 160, 162], "ζ = 1": [69, 69, 91, 95, 104, 104, 160, 160, 171]}, "(ζ, ζ, 0)": {"ζ = 0": [0, 0, 0, 116, 116, 117, 151, 151, 151], "ζ = 1/4*": [38, 41, 64, 112, 118, 122, 143, 151, 155], "ζ = 1/2*": [63, 65, 86, 104, 123, 137, 139, 143, 163], "ζ = 3/4*": [69, 75, 88, 94, 109, 121, 154, 156, 169], "ζ = 1": [69, 69, 91, 95, 104, 104, 160, 160, 171]}, "(ζ, ζ, ζ)": {"ζ = 0": [0, 0, 0, 116, 116, 117, 151, 151, 151], "ζ = 1/8*": [26, 26, 42, 115, 117, 117, 150, 150, 153], "ζ = 1/4*": [46, 46, 75, 116, 120, 120, 146, 146, 156], "ζ = 3/8*": [58, 58, 89, 124, 124, 125, 140, 140, 157], "ζ = 1/2": [61, 61, 91, 127, 127, 133, 137, 137, 156]}}, "density_of_states": {"bin_width_cm-1": 10, "percent_of_modes": [0, 0, 0, 1, 2, 4, 12, 4, 9, 4, 8, 11, 8, 6, 9, 14, 8, 0]}, "mean_frequency_cm-1": 113, "mean_frequency_by_element_cm-1": {"Gd": 124, "Pt": 86, "Sb": 128}, "debye_temperature_of_the_mean_frequency_K": 216, "widest_gap_cm-1": 0, "zero_point_energy_meV_per_atom": 21.0, "vibrational_free_energy_meV_per_atom": {"50 K": 20, "100 K": 14, "200 K": -13, "298 K": -51, "600 K": -212, "1000 K": -486}, "vibrational_entropy_J_per_K_mol_atoms": {"50 K": 6.0, "100 K": 17.2, "200 K": 32.5, "298 K": 42.0, "600 K": 59.2, "1000 K": 71.9}, "isochoric_heat_capacity_J_per_K_mol_atoms": {"50 K": 11.6, "100 K": 19.9, "200 K": 23.5, "298 K": 24.3, "600 K": 24.8, "1000 K": 24.9}, "isochoric_specific_heat_at_298_K_J_per_g_K": 0.154, "mean_on_site_force_constant_N_per_m": {"Gd": 155, "Pt": 94, "Sb": 123}, "rms_displacement_along_one_axis_at_298_K_Å": {"Gd": 0.071, "Pt": 0.084, "Sb": 0.071}, "rms_displacement_along_one_axis_at_0_K_Å": {"Gd": 0.031, "Pt": 0.033, "Sb": 0.034}}, "structure": {"cell": {"a": 6.629}, "sites": [["Gd", "4a", 0, 0, 0], ["Pt", "4c", 0.25, 0.25, 0.25], ["Sb", "4b", 0.5, 0.5, 0.5]], "relaxed_in": "r²SCAN", "starting_structure": "a calculated one from the Materials Project"}, "ground_state": {"method": "r²SCAN", "program": "dft", "energy_above_hull_meV_per_atom": 0, "magnetic_order": "antiferromagnetic"}, "notes_on_the_results": {"notes": ["No Born charges could be had, so the LO–TO splitting is left out near Γ, and the top of each band of modes may be too low. So may the highest frequency, and any gap between the bands may be too wide or not be real.", "The zone's boundary is listed only where a wave doubles the cell. The softest mode there has 72% of its kinetic energy on Pt and 23% on Gd, and moves the atoms mostly across the wavevector. Pt moves furthest.", "The spectrum has no gap wider than 6 cm⁻¹.", "The forces are those of its calculated antiferromagnetic order at 0 K.", "The remaining notes are on the crystal's structure and ground state.", "Learned potentials relaxed some other structures of this formula and put them higher, and DFT didn't calculate them, so one may still be lower.", "Without spin–orbit coupling, a narrow gap in r²SCAN of a compound of Sb, Te, Hg or Tl can be too wide as well as too narrow."]}, "run_times": {"this_property": ["r²SCAN single point (6 atoms, 392 k-points, spin-polarised): 24 s on 4 vCPUs (AMD EPYC).", "r²SCAN single point, 21 runs (spin-polarised): from 20 s (6 atoms, 392 k-points) to 44 s (12 atoms, 196 k-points) on 16 vCPUs (AMD EPYC), summing to 11 min.", "PBEsol single point, 2 runs (6 atoms, spin-polarised): 6 s (64 k-points) and 13 s (256 k-points) on 4 vCPUs (AMD EPYC).", "PBEsol relaxation (6 atoms, 256 k-points, spin-polarised, 5 steps): 15 s on 4 vCPUs (AMD EPYC).", "PBEsol single point with band energies, 3 runs (6 atoms, 256 k-points, spin-polarised): from 10 s (bands at 3 k-points) to 25 s (bands at 98 k-points) on 4 vCPUs (AMD EPYC), summing to 46 s.", "phonopy, phonon spectrum and thermal properties from given force constants (3 atoms): 2 s on 4 vCPUs (AMD EPYC).", "phonopy, phonon density of states from given force constants (3 atoms): 2 s on 4 vCPUs (AMD EPYC).", "phonopy, phonon dispersion from given force constants (3 atoms): 2 s on 4 vCPUs (AMD EPYC).", "Together these used 3.1 vCPU-hours."]}}